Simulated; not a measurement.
{"formula": "Sr2AgF8", "space_group": "Immm", "property": "orbital make-up of the electronic states", "method": {"name": "r²SCAN, with Löwdin's projections of the states", "program": "our DFT code", "known_error": "In our tests on 61 crystals, our DFT code and VASP agreed within 0.05 eV on a centre and 1 point on a share nine times in ten, but another choice of orbitals often changes a share by 10 to 60% of itself, and typically moves a centre by 0.1 eV, or by 0.3 for an early metal's d and 0.7 for a metal's p."}, "notes": ["Our DFT code projects the states on free atoms' orbitals, made orthogonal by Löwdin's method, and our own script averages over energy, so counts and shares are approximate.", "A shell's centre is the mean energy of the middle 80% of its filled states, over all its element's atoms, and its marks are the means around their 10% and 90% points. Its count includes its share of the bonds, so a formally empty shell has one too.", "What a shell has below the lowest energy that is counted, as in the 2s bands of N, O and F, is left out, so its count can be short.", "Energies are from the valence-band top, and states are counted down to −12 eV. A shell may have gaps between its marks, so its centre is a mean and needn't be a level. Weight in a distant band can pull a mark far out, and the centre too.", "The shares of the highest filled and the lowest empty state are means over any states that are degenerate with them. Those within 0.3 eV can differ, since a flatter band nearby can outweigh that state.", "The rest of the states lies in shells that aren't named, such as most elements' outer s, or in no orbital, as between the atoms. Most metals' empty p shells aren't projected on, so their neighbours' counts and shares take in part of that weight.", "The empty d shell of Sr is projected on for the shares, and not for the counts.", "The d shell of Sr is wide enough to take in part of the neighbours' states, so its weight in the filled states can be too high.", "The remaining notes are on the crystal's structure and ground state.", "Where the moments lie on non-metals, the gap in r²SCAN can be far narrower than a hybrid functional's.", "r²SCAN can choose the wrong magnetic order, or give one to a crystal that really has none."], "values": {"filled_shells": {"Ag 4d": {"electrons_per_atom": 8.9, "centre_eV": -2.89, "lower_mark_eV": -5.2, "upper_mark_eV": -0.5}, "F 2p": {"electrons_per_atom": 5.6, "centre_eV": -1.64, "lower_mark_eV": -4.0, "upper_mark_eV": -0.3}}, "shares_within_0.3_eV_of_the_valence_band_top_percent": {"F 2p": 86, "Ag 4d": 12, "Sr 4d": 1, "the rest": 2}, "shares_within_0.3_eV_of_the_conduction_band_bottom_percent": {"F 2p": 93, "Ag 4d": 5, "the rest": 2}, "shares_of_the_highest_filled_state_percent": {"F 2p": 65, "Ag 4d": 32, "the rest": 3}, "shares_of_the_lowest_empty_state_percent": {"F 2p": 90, "Ag 4d": 8, "the rest": 2}}, "structure": {"cell": {"a": 4.442, "b": 5.129, "c": 12.724}, "sites": [["Ag", "2a", 0, 0, 0], ["Sr", "4i", 0, 0, 0.3171], ["F", "4h", 0, 0.1942, 0.5], ["F", "4j", 0.5, 0, 0.2148], ["F", "8l", 0, 0.2471, 0.1154]], "relaxed_in": "r²SCAN", "starting_structure": "a calculated one from the Alexandria database"}, "ground_state": {"method": "r²SCAN", "program": "our DFT code", "energy_above_hull_meV_per_atom": 40, "magnetic_order": "antiferromagnetic"}, "run_times": {"this_property": ["Our DFT code, r²SCAN single point with density of states, 2 runs (22 atoms, 108 k-points, 1,008-point k-mesh for the density of states, spin-polarised): 63 to 69 s each on 16 vCPUs (AMD EPYC).", "Of these, the runs added for the analysis of the shells (methods run: r²SCAN) used 17 vCPU-minutes.", "Of these, the runs added for the analysis of the band edges (methods run: r²SCAN) used 18 vCPU-minutes.", "A calculation may also rest on runs that weren't added for it."]}}